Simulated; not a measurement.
{"material": "amorphous SiO₂/largely crystalline HfO₂ with an oxide layer of 75% V and 25% Sr", "family": "dipole layers between amorphous silica and largely crystalline hafnia", "design": {"dopant": "V", "codopant": "Sr", "share": 25}, "added_cations_1e14_per_cm2": {"Sr": 1.81, "V": 5.44}, "method": "Learned potentials made this structure. NEP89 quenched the two films, and PET-MAD relaxed them, and then, with every mass set to 25 u, melted the middle of the stack at 5000 K, held it at 3200 K for 4.5 ps, cooled it to 1400 K in 9 ps and then to 100 K, and relaxed it. r²SCAN at 500 eV (PAW, Γ point, dipole correction) then relaxed it for up to 12 steps, towards 0.12 eV/Å. Atoms tagged 0 stayed where the potentials put them, and those tagged 2 moved as one body. The undoped stacks' and crystalline oxides' values were calculated beforehand in the DFT code, with the same PAW files. A threshold shift is the vacuum step of a blank, which is the same stack with a layer of HfO₂, less this stack's.", "check_against_measurements": "This method missed its check: for six elements, differences between mean shifts were 0.32 V off, where 0.25 was allowed and predicting no change gives 0.44. That supports a large change's direction, and not its size. The other quantities are unchecked. Measured with Sr alone, in other stacks: the most negative of five caps of unknown dose (Kirsch et al., Applied Physics Letters, 2008), whose shifts were 0.25 to 0.6 V in size (Sivasubramani et al., VLSI Symposium 2007). No measured shift was compared for V.", "limits": "There is no silicon channel, gate metal or fixed charge, and the layer was put at the interface by hand. The potentials have no explicit long-range electrostatics. PET-MAD's energies favour large dipoles more than r²SCAN's do, so it probably exaggerates differences between layers. The slab's free faces can set its gap. The melt's height is fixed by an assumed volume for each oxide, which the added thickness mostly repeats.", "note": "This is one small glass. Its step scatters from glass to glass by 0.6 to 1.2 V, depending on the layer, so only the mean of many is a prediction. A state's shares are as the DFT code divides it among the atoms, and another division would give other shares.", "zero_of_the_shifts": "The blank only adds HfO₂ to HfO₂, which should shift nothing, yet its vacuum step lies 0.26 ± 0.05 V from that of the stack with no layer, for an unknown cause. So the zero of these shifts is unsure by about that much, and those from the blank were mostly more negative than the measured ones.", "threshold_shift_of_all_cells_V": {"mean": -0.378, "standard_error": 0.071, "cells": 126, "mean_from_the_stack_with_no_layer": -0.111}, "r2SCAN": {"vacuum_step_hafnia_less_silica_eV": -0.334, "slab_gap_eV": 1.789, "highest_filled_state_shares": {"Si": 0.0, "O": 0.95, "Hf": 0.05, "V": 0.0, "Sr": 0.0}, "lowest_empty_state_shares": {"Si": 0.0, "O": 0.27, "Hf": 0.01, "V": 0.72, "Sr": 0.0}, "threshold_shift_V": -1.532, "largest_force_left_eV_per_angstrom": 0.105, "dopants": {"Sr": {"effective_coordination_number": 5.4, "oxygen_bond_angstrom": 2.603, "share_of_its_oxygens_on_Si": 0.55, "share_of_its_oxygens_on_Hf": 0.18}, "V": {"effective_coordination_number": 3.61, "oxygen_bond_angstrom": 1.703, "share_of_its_oxygens_on_Si": 0.24, "share_of_its_oxygens_on_Hf": 0.38}}, "Si_O_Si_bridges": 45, "oxygens_on_one_Si": 6, "O_O_bonds": 0}, "structure_from_the_learned_potentials": {"cell_angstrom": [10.5, 10.5, 30.0], "elements": "Si O O O O Si O Si O O O O O O O O Si O O O O Si Si O Si Si Si Si O O O O O O O O O Si O O O Si Si O O O Si O Si Si Si Si O O Si O O O O O O O Si Si O O Si Si O Si O O O O O O O Hf O O O O O O Hf Hf Hf Hf Hf Hf Hf O O Hf Hf Hf Hf Hf Hf Hf Hf Hf Hf O O O O O Hf O O O Hf O O Hf O O O O O O O O O O O O O Hf O O Hf O O O O O Hf O O O O O O O V V O Sr O O O O O O O O V O Sr V V O O V O O O", "tags": "0000011001100101111111111000100010000001101111100111010010010100111111102211121211121211122221211111122122122111212211122212221222112222111221121111111111111111111111111", "positions_angstrom": [[9.438, 1.567, 7.421], [3.667, 6.087, 7.581], [10.252, 8.343, 5.801], [7.912, 2.169, 7.574], [0.241, 3.894, 8.702], [10.014, 9.121, 11.92], [5.793, 2.301, 13.822], [0.986, 3.529, 7.329], [6.335, 0.138, 7.336], [7.034, 6.026, 11.542], [3.813, 1.29, 12.193], [3.45, 8.221, 9.104], [4.907, 9.695, 5.444], [1.68, 2.056, 10.664], [9.073, 8.654, 8.3], [1.427, 5.8, 13.325], [0.511, 6.411, 12.11], [6.457, 4.365, 9.621], [0.813, 5.607, 10.739], [0.311, 9.774, 16.348], [8.478, 1.903, 13.586], [6.419, 5.94, 10.051], [7.148, 2.715, 13.034], [0.064, 1.489, 15.126], [10.154, 4.971, 9.759], [6.342, 1.71, 7.691], [2.511, 9.424, 8.514], [1.383, 8.343, 6.004], [7.657, 4.244, 13.186], [2.467, 2.821, 7.452], [5.47, 8.047, 7.384], [5.261, 2.635, 6.875], [6.737, 2.511, 11.492], [9.355, 0.16, 6.641], [1.267, 4.969, 6.655], [10.402, 2.577, 6.565], [9.43, 6.233, 9.041], [3.481, 10.419, 5.856], [10.253, 1.352, 8.815], [1.797, 10.26, 9.634], [4.936, 6.404, 9.73], [2.72, 5.62, 6.334], [3.072, 2.513, 11.389], [9.039, 4.357, 10.81], [5.953, 1.761, 9.235], [3.876, 5.829, 15.832], [1.66, 4.173, 13.498], [7.583, 8.795, 6.056], [6.082, 9.27, 6.52], [5.83, 2.993, 10.234], [4.607, 1.199, 13.608], [8.711, 7.619, 9.429], [2.229, 6.995, 5.57], [10.385, 0.073, 11.233], [9.071, 9.065, 6.712], [2.196, 9.582, 5.286], [7.188, 6.262, 19.005], [1.453, 8.596, 7.61], [3.56, 4.339, 5.668], [7.19, 7.13, 9.266], [3.37, 10.364, 7.496], [9.05, 8.312, 10.851], [4.518, 7.212, 8.393], [3.714, 2.834, 6.355], [5.365, 10.276, 13.787], [9.475, 6.154, 12.622], [9.852, 2.619, 14.267], [8.319, 5.18, 12.046], [2.765, 3.694, 12.447], [0.709, 0.862, 10.068], [4.233, 3.172, 10.472], [3.457, 1.497, 5.425], [0.184, 9.868, 22.688], [3.688, 2.094, 22.896], [0.804, 8.012, 12.063], [9.254, 1.179, 17.389], [5.439, 0.736, 20.945], [7.187, 0.622, 24.277], [5.382, 3.474, 21.109], [7.183, 9.868, 22.69], [1.986, 5.966, 20.62], [8.921, 4.034, 17.773], [1.973, 3.489, 21.07], [5.435, 7.029, 24.708], [7.149, 4.891, 20.585], [3.686, 0.621, 24.275], [8.667, 2.375, 19.134], [7.244, 10.18, 20.556], [1.795, 7.448, 19.244], [1.935, 8.46, 23.172], [8.936, 3.213, 23.192], [8.934, 4.587, 24.661], [1.936, 1.772, 24.712], [8.924, 7.404, 19.391], [5.435, 8.459, 23.172], [0.24, 10.054, 20.545], [2.048, 2.146, 19.409], [5.363, 2.156, 19.515], [5.514, 7.52, 19.423], [3.67, 4.826, 20.583], [3.689, 10.056, 20.572], [7.184, 5.879, 24.287], [3.684, 5.879, 24.286], [5.445, 8.747, 21.05], [8.934, 7.028, 24.707], [5.434, 9.833, 24.639], [6.92, 3.512, 19.139], [1.933, 4.587, 24.661], [5.436, 3.211, 23.193], [3.795, 8.501, 15.415], [3.762, 0.922, 19.041], [3.675, 3.436, 19.156], [0.185, 5.878, 24.285], [5.358, 6.012, 20.776], [3.683, 4.619, 22.707], [0.186, 0.622, 24.275], [9.087, 0.757, 20.431], [7.027, 1.05, 19.006], [0.122, 8.626, 19.098], [0.184, 4.62, 22.706], [5.435, 4.587, 24.661], [7.186, 4.621, 22.706], [1.903, 8.69, 20.99], [0.185, 2.097, 22.897], [8.938, 9.832, 24.64], [1.934, 7.028, 24.706], [4.554, 7.751, 13.0], [3.685, 7.342, 22.89], [0.184, 7.342, 22.889], [8.935, 8.458, 23.172], [0.105, 6.145, 18.993], [8.825, 3.482, 20.953], [1.937, 3.211, 23.192], [8.936, 1.771, 24.714], [7.185, 7.342, 22.889], [7.187, 2.097, 22.898], [1.946, 0.749, 20.893], [9.45, 3.918, 15.156], [0.159, 4.75, 20.514], [5.438, 1.771, 24.714], [1.936, 9.834, 24.641], [3.817, 6.149, 18.612], [8.962, 8.735, 21.04], [3.68, 9.867, 22.687], [0.847, 0.522, 18.683], [7.108, 5.507, 16.015], [0.347, 0.792, 17.001], [8.131, 4.013, 16.322], [1.882, 2.047, 17.127], [8.4, 10.279, 15.217], [2.061, 7.402, 17.106], [0.223, 3.108, 19.273], [8.924, 5.988, 20.851], [3.452, 1.342, 14.741], [4.31, 3.119, 16.556], [9.563, 9.289, 13.426], [3.679, 8.582, 19.154], [5.533, 7.596, 17.26], [3.734, 6.906, 16.973], [7.202, 8.754, 19.175], [1.352, 8.177, 14.842], [2.979, 2.611, 15.886], [5.038, 8.575, 14.262], [8.445, 7.74, 16.979], [6.693, 8.085, 14.913], [7.017, 7.162, 16.392], [0.317, 3.31, 13.148], [7.297, 2.642, 16.18], [2.15, 3.918, 15.004]]}, "structure_after_r2SCAN": {"cell_angstrom": [10.5, 10.5, 30.0], "elements": "Si O O O O Si O Si O O O O O O O O Si O O O O Si Si O Si Si Si Si O O O O O O O O O Si O O O Si Si O O O Si O Si Si Si Si O O Si O O O O O O O Si Si O O Si Si O Si O O O O O O O Hf O O O O O O Hf Hf Hf Hf Hf Hf Hf O O Hf Hf Hf Hf Hf Hf Hf Hf Hf Hf O O O O O Hf O O O Hf O O Hf O O O O O O O O O O O O O Hf O O Hf O O O O O Hf O O O O O O O V V O Sr O O O O O O O O V O Sr V V O O V O O O", "tags": "0000011001100101111111111000100010000001101111100111010010010100111111102211121211121211122221211111122122122111212211122212221222112222111221121111111111111111111111111", "positions_angstrom": [[9.438, 1.567, 7.421], [3.667, 6.087, 7.581], [10.252, 8.343, 5.801], [7.912, 2.169, 7.574], [0.241, 3.894, 8.702], [9.887, 9.063, 11.934], [5.585, 2.317, 13.834], [0.986, 3.529, 7.329], [6.335, 0.138, 7.336], [7.003, 6.049, 11.513], [3.632, 1.204, 12.33], [3.45, 8.221, 9.104], [4.907, 9.695, 5.444], [1.569, 2.006, 10.741], [9.073, 8.654, 8.3], [1.304, 5.722, 13.414], [0.421, 6.344, 12.186], [6.331, 4.311, 9.692], [0.745, 5.565, 10.801], [-0.163, 9.733, 16.458], [8.27, 1.894, 13.652], [6.37, 5.906, 10.044], [6.958, 2.688, 13.058], [-0.252, 1.478, 15.274], [10.12, 4.956, 9.77], [6.342, 1.71, 7.691], [2.511, 9.424, 8.514], [1.383, 8.343, 6.004], [7.486, 4.215, 13.13], [2.467, 2.821, 7.452], [5.47, 8.047, 7.384], [5.261, 2.635, 6.875], [6.611, 2.396, 11.518], [9.355, 0.16, 6.641], [1.267, 4.969, 6.655], [10.402, 2.577, 6.565], [9.43, 6.233, 9.041], [3.481, 10.419, 5.856], [10.253, 1.352, 8.815], [1.785, 10.259, 9.628], [4.902, 6.412, 9.741], [2.72, 5.62, 6.334], [2.947, 2.436, 11.501], [8.964, 4.338, 10.78], [5.889, 1.747, 9.217], [3.459, 5.761, 16.046], [1.499, 4.092, 13.611], [7.583, 8.795, 6.056], [6.082, 9.27, 6.52], [5.714, 2.923, 10.276], [4.435, 1.162, 13.747], [8.662, 7.593, 9.402], [2.229, 6.995, 5.57], [10.313, -0.021, 11.203], [9.071, 9.065, 6.712], [2.196, 9.582, 5.286], [6.709, 6.237, 19.13], [1.453, 8.596, 7.61], [3.56, 4.339, 5.668], [7.168, 7.033, 9.187], [3.37, 10.364, 7.496], [8.939, 8.26, 10.846], [4.518, 7.212, 8.393], [3.714, 2.834, 6.355], [5.223, 10.259, 13.947], [9.381, 6.073, 12.666], [9.605, 2.63, 14.393], [8.231, 5.135, 12.032], [2.599, 3.612, 12.549], [0.656, 0.81, 10.087], [4.125, 3.059, 10.573], [3.457, 1.497, 5.425], [-0.291, 9.864, 22.851], [3.213, 2.09, 23.059], [0.662, 7.954, 12.143], [8.841, 1.174, 17.501], [4.976, 0.726, 21.091], [6.712, 0.618, 24.44], [4.924, 3.457, 21.256], [6.708, 9.864, 22.853], [1.53, 5.954, 20.788], [8.473, 3.99, 17.884], [1.494, 3.475, 21.227], [4.96, 7.025, 24.871], [6.677, 4.86, 20.738], [3.211, 0.616, 24.438], [8.207, 2.35, 19.278], [6.784, 10.166, 20.718], [1.327, 7.431, 19.413], [1.46, 8.455, 23.336], [8.46, 3.208, 23.355], [8.458, 4.582, 24.824], [1.461, 1.768, 24.875], [8.472, 7.379, 19.56], [4.96, 8.455, 23.335], [-0.231, 10.033, 20.716], [1.588, 2.124, 19.571], [4.901, 2.131, 19.661], [5.055, 7.508, 19.615], [3.205, 4.799, 20.762], [3.222, 10.036, 20.733], [6.709, 5.874, 24.45], [3.209, 5.875, 24.449], [4.98, 8.745, 21.217], [8.459, 7.024, 24.87], [4.958, 9.829, 24.802], [6.467, 3.49, 19.279], [1.458, 4.582, 24.824], [4.961, 3.206, 23.356], [3.47, 8.434, 15.347], [3.296, 0.884, 19.206], [3.198, 3.407, 19.332], [-0.29, 5.874, 24.448], [4.895, 5.996, 20.95], [3.208, 4.614, 22.87], [-0.289, 0.618, 24.438], [8.634, 0.738, 20.563], [6.573, 1.022, 19.154], [-0.34, 8.606, 19.26], [-0.291, 4.616, 22.869], [4.96, 4.583, 24.824], [6.71, 4.616, 22.869], [1.438, 8.675, 21.139], [-0.29, 2.093, 23.06], [8.463, 9.827, 24.803], [1.459, 7.024, 24.869], [4.605, 7.69, 13.072], [3.21, 7.338, 23.054], [-0.291, 7.338, 23.052], [8.46, 8.453, 23.336], [-0.341, 6.114, 19.158], [8.361, 3.458, 21.092], [1.462, 3.207, 23.355], [8.461, 1.767, 24.877], [6.71, 7.337, 23.052], [6.712, 2.092, 23.061], [1.468, 0.734, 21.05], [9.143, 3.925, 15.254], [-0.299, 4.721, 20.674], [4.963, 1.767, 24.878], [1.461, 9.829, 24.804], [3.362, 6.07, 18.798], [8.494, 8.729, 21.199], [3.205, 9.863, 22.85], [0.412, 0.48, 18.809], [6.712, 5.483, 16.163], [-0.075, 0.75, 17.139], [7.778, 3.988, 16.392], [1.531, 1.97, 17.249], [8.099, 10.274, 15.184], [1.685, 7.436, 17.264], [-0.233, 3.085, 19.411], [8.449, 5.955, 20.995], [3.291, 1.308, 14.892], [3.995, 3.006, 16.849], [9.373, 9.277, 13.416], [3.227, 8.538, 19.32], [5.076, 7.566, 17.442], [3.326, 6.829, 17.199], [6.733, 8.732, 19.343], [1.011, 8.164, 15.002], [2.712, 2.502, 16.08], [4.849, 8.535, 14.388], [8.113, 7.586, 17.28], [6.425, 8.09, 15.257], [6.65, 7.091, 16.71], [0.118, 3.276, 13.285], [6.962, 2.619, 16.188], [1.968, 3.801, 15.116]]}, "run_times": ["melt and quench of 2 cells with the learned potential PET-MAD, 64 runs (169 atoms): 2,301 to 7,429 s each on 4 vCPUs (AMD EPYC, Intel Xeon).", "r²SCAN relaxation, 128 runs (169 atoms): 111 to 795 s each on 16 vCPUs (AMD EPYC, Intel Xeon).", "HSE06 single point, 4 runs (169 atoms): 723 to 1,147 s each on 16 vCPUs (AMD EPYC, Intel Xeon)."]}